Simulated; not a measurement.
{"formula": "Mg2HfRh4Sn", "space_group": "P4/mmm", "property": "electric field gradients and quadrupole couplings", "method": {"name": "r²SCAN", "program": "dft", "known_error": "In our tests on 74 crystals, 83 quadrupole couplings of various elements lay typically 10% from the measured ones, and within 25% four times in five, though small ones can be far off."}, "notes": ["The gradients are for atoms at rest. Vzz is the tensor's principal value of largest size. A coupling is the size of eQVzz/h, for the isotope's tabulated quadrupole moment Q (Stone, IAEA, INDC(NDS)-0833, 2021). A site's number counts its element's sites in the structure's order.", "Spin–orbit coupling is left out, which can move the gradients at and beside Hf and Sn. In our tests it moved some heavy elements' by next to nothing, and Bi's in Bi₂Se₃ by over half."], "caution": "Some of these results are doubtful; see the notes after them.", "values": {"sites": {"Mg1": {"Vzz_1e21_V_per_m2": -0.49, "asymmetry": 0.0, "Vzz_axis": "along c", "isotope": "25Mg", "quadrupole_coupling_size_MHz": 2.38, "highest_NQR_line_MHz": 0.713}, "Mg2": {"Vzz_1e21_V_per_m2": 0.66, "asymmetry": 0.0, "Vzz_axis": "along c", "isotope": "25Mg", "quadrupole_coupling_size_MHz": 3.16, "highest_NQR_line_MHz": 0.947}, "Hf": {"Vzz_1e21_V_per_m2": 2.54, "asymmetry": 0.0, "isotope": "177Hf", "quadrupole_coupling_size_MHz": 207, "highest_NQR_line_MHz": 44.3}, "Rh": {"Vzz_1e21_V_per_m2": -3.36, "asymmetry": 0.91}, "Sn": {"Vzz_1e21_V_per_m2": null}}}, "structure": {"cell": {"a": 4.416, "c": 6.423}, "sites": [["Mg", "1a", 0, 0, 0], ["Mg", "1d", 0.5, 0.5, 0.5], ["Hf", "1b", 0, 0, 0.5], ["Rh", "4i", 0, 0.5, 0.2494], ["Sn", "1c", 0.5, 0.5, 0]], "relaxed_in": "r²SCAN", "starting_structure": "a calculated one from the Open Quantum Materials Database"}, "ground_state": {"method": "r²SCAN", "program": "dft", "energy_above_hull_meV_per_atom": 0, "magnetic_order": "none"}, "notes_on_the_results": {"notes": ["In 10²¹ V/m², Vzz comes out as −0.14 (asymmetry 0.00) at Sn. That isn't given as a value, since it changes much with the k-points.", "At Hf and Rh, a coarser mesh of k-points may change the gradient by up to a quarter, or by 0.04 × 10²¹ V/m² where it is small.", "Where the asymmetry is near 1, Vzz's sign and axis say little."]}, "run_times": {"this_property": ["r²SCAN single point with electric field gradients (8 atoms, 3,042 k-points): 18 s on 16 vCPUs (AMD EPYC).", "r²SCAN single point with electric field gradients (8 atoms, 1,400 k-points): 26 s on 4 vCPUs (AMD EPYC).", "Together these used 6.5 vCPU-minutes."]}}